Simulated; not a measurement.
{"formula": "CaZrO3", "space_group": "Pnma", "property": "relaxed structure and ground state", "method": {"name": "revPBE", "program": "dft", "in_general": "The crystal is relaxed with density functional theory in a plane-wave PAW code, using revPBE, a GGA functional, with spin. DFT starts from a learned potential's guess (PET-MAD or PET-OMat) where that lies near the starting structure, and from the starting structure too where the guess goes far. A few collinear magnetic orders are tried wherever a moment survives, and the relaxation keeps the starting symmetry unless such an order lowers it. All this is at 0 K, for perfectly ordered crystals, without zero-point energy, spin–orbit coupling, a Hubbard U or long-range dispersion forces."}, "values": {"volume_Å3_per_atom": 13.4, "density_g_per_cm3": 4.44, "formation_energy_eV_per_atom": -3.132, "band_gap_eV": 3.99, "least_direct_gap_eV": 3.99, "magnetic_order": "none"}, "structure": {"cell": {"a": 5.834, "b": 8.123, "c": 5.654}, "sites": [["Ca", "4c", 0.0483, 0.25, 0.4874], ["Zr", "4a", 0, 0, 0], ["O", "4c", 0.4603, 0.25, 0.6049], ["O", "8d", 0.2012, 0.5556, 0.699]], "relaxed_in": "revPBE", "starting_structure": "a measured one from the Crystallography Open Database", "before_relaxation": {"space_group": "Pnma", "cell": {"a": 5.759, "b": 8.007, "c": 5.583}, "sites": [["Ca", "4c", 0.0495, 0.25, 0.4878], ["Zr", "4a", 0, 0, 0], ["O", "4c", 0.4599, 0.25, 0.6044], ["O", "8d", 0.2, 0.5554, 0.6976]]}}, "measured": ["Measured at an unlisted temperature: a = 5.759 Å, b = 8.007 Å and c = 5.583 Å (Levin et al., Journal of Solid State Chemistry 175, 170, 2003; COD 1532747). The relaxed volume is 4.1% larger. In the measured cell, the relaxed fractional coordinates put every atom within 0.02 Å of its measured place."], "notes_on_the_results": {"notes": ["Relaxed CaZrO₃: space group Pnma, 20 atoms in the primitive cell, 13.40 Å³ per atom, 4.44 g/cm³", "Neighbours: Ca has 8 O at 2.36 to 2.90 Å [1 more O at 3.39 Å]. Zr has 6 O (4 at 2.12 and 2 at 2.13 Å) [ZrO₆ octahedron]. O1 has 2 Zr at 2.13 Å (145° apart) and 2 Ca at 2.36 and 2.49 Å. O2 has 2 Zr at 2.12 Å (147° apart) and 3 Ca (1 at 2.39, 1 at 2.70 and 1 at 2.90 Å). The shortest Ca–Zr distance is 3.33 Å and Ca–Ca 3.96 Å.", "Formation energy: −3.132 eV per atom, from fcc Ca (space group Fm-3m), hcp Zr (space group P6_3/mmc) and O₂ molecules.", "Magnetism: no moments survive from a start with parallel spins.", "Band gap (revPBE): 3.99 eV, direct, at Γ."]}, "run_times": {"this_calculation": ["revPBE single point, 2 runs (20 atoms): 9 s (36 k-points, spin-polarised) and 26 s (150 k-points) on 4 vCPUs (AMD EPYC).", "revPBE relaxation (20 atoms, 36 k-points, 6 steps): 19 s on 4 vCPUs (AMD EPYC).", "revPBE single point with band energies (20 atoms, 36 k-points, bands at 72 k-points): 8 s on 16 vCPUs (Intel Xeon).", "revPBE single point with band energies (20 atoms, 36 k-points, bands at 14 k-points): 9 s on 4 vCPUs (AMD EPYC).", "Together these used 6.3 vCPU-minutes."]}}